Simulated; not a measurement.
{"title": "Further dissociation, on bare Ge(100), with buckled dimers (p(2×2)): first InMe₃ dissociates at its bond to Me; and in this step the fragment gives Me to the face", "sort": "further dissociation", "process": "Steps of this sort occur in chemical vapour and atomic layer deposition. These molecules and this surface are one of many combinations that were calculated for comparison, and need not be a working process.", "equation": "InMe₂* → InMe* + Me*", "notation": "A star marks what is bound to the surface. Me is methyl.", "surface": "bare Ge(100), with buckled dimers (p(2×2)), carrying the product of InMe₃ → InMe₂* + Me*. Its In atom is bonded to two Ge of the face's own", "molecules": ["InMe₃, trimethylindium (TMIn)"], "series": [{"series": "on several surfaces: first InMe₃ dissociates at its bond to Me; and in this step the fragment gives Me to the face", "what_changes": "the surface", "here": "bare Ge(100), with buckled dimers (p(2×2))"}, {"series": "on bare Ge(100), with buckled dimers (p(2×2)): first MMe₃ dissociates at its bond to Me; and in this step the fragment gives Me to the face", "what_changes": "the central atom M", "here": "In"}, {"series": "on bare Ge(100), with buckled dimers (p(2×2)): InMe₃ loses one Me after another, the first as it arrives from the gas", "what_changes": "the number of ligands already lost", "here": 1}], "method": {"slab": "The slab was cut from the bulk crystal, with 7 atomic layers and an H-capped back. The lowest 2 layers and their H are held. The cell has r²SCAN+rVV10's own lattice constants. The p(2×2) buckling stands in for the real face's closely related c(4×2). For this record DFT relaxed all but the 32 held atoms of the slab's 85 (InGe₅₆C₃H₂₅), in a periodic cell of 11.31 by 11.31 Å at 90° (1.28 nm²) that is 27.5 Å high.", "dft": "Plane-wave PAW DFT in our DFT code, with a cutoff of 510 eV (around which the plane waves fade out), a 2×2 mesh of k-points shifted from Γ by 0.5 and 0.5 of a step, Gaussian smearing of 0.01 eV and a dipole correction. Structures were converged on r²SCAN+rVV10's own forces, to 0.03 eV/Å unless a doubt says otherwise, by our optimiser, in which a learned potential only chooses the next point. Each energy is then a single point with a search for lower electronic states, magnetic ones included. The values in HSE06-D3(BJ), rev-vdW-DF2 and RPBE are such single points on r²SCAN+rVV10's structures, and not those methods' own minima or saddles. RPBE has no dispersion term, so can put a state that dispersion binds, as it does a large adsorbed molecule, far too high.", "search": "Paths were searched with the potential PET-MAD (PET-MAD-S 1.6, learned from r²SCAN without spin), with D3(BJ) added. From 3 choices of reacting atoms it relaxed 204 poses with the bonds half made, tried to climb from 22 of them to saddles, and drove the bonds from 20 other starts, and found 15 paths, repeats included. The choices were of these sorts: towards a Ge atom bonded to three Ge; towards a Ge atom bonded to three Ge, with the In brought to a Ge atom bonded to three Ge. A second learned potential made 137 further searches for saddles. 5 of the lowest paths were then tried in DFT. The record gives one that runs downhill from the gas if there is one, and otherwise the lowest, preferring those without side reactions. Each saddle has a negative curvature in DFT, and was followed down on both sides. A lower path, or another reaction altogether, may exist.", "zero_point_terms": "They are harmonic, from the vibrations of 19 atoms at and around the reacting bonds, with all the others held. Each is for r²SCAN+rVV10's own states, and needn't suit a method whose value is between others.", "warnings": "The optimiser's points go through the program's interface for dynamics, which can warn of a trajectory's energy whenever the search jumps to an unrelated structure. A real change of electronic state at a given structure shows against its single point, and is then listed as a doubt."}, "known_errors": ["This sort of step hasn't been checked against measurements. Where 17 of our saddles' energies from the gas were set against experiments, mostly for small molecules on silicon and metals, r²SCAN+rVV10 was off by 0.38 eV on average (70% of their mean size), and too low in 16. On the same structures the error was 0.30 eV (55%) in rev-vdW-DF2, 0.28 eV (51%) in RPBE.", "In 97 random steps of this kind, searched with one potential, a second search with twice the tries found a path more than 0.1 eV lower, or one with no barrier, in 16, where barriers averaged 0.9 eV. Three slower ones hadn't ended, and neither search can find a mechanism that wasn't among its routes.", "On our structures, mostly of non-metals, VASP's single points repeated 133 of r²SCAN+rVV10's barriers to 0.008 eV on average (1% of their mean size), and 159 reaction energies to 0.012 eV (1%). A finer k-mesh moved such values by under 0.01 eV on average (under 1%), and by 0.17 eV at most.", "Energies are electronic ones, extrapolated to no smearing, with no zero-point, thermal or entropy terms and no spin–orbit coupling. They hold for this slab and coverage, and the slab's size wasn't varied for this case."], "reacting_bonds": {"site_and_mechanism": "towards a Ge atom bonded to three Ge, with the In brought to a Ge atom bonded to three Ge (as the search began, since a pair that it drew together doesn't meet on the path)", "bonds_to_form": ["C82–Ge54"], "bonds_to_break": ["In73–C82"], "pairs_that_the_search_drew_together": ["In73–Ge53"], "bonds_free_to_break_or_stay": ["Ge53–Ge50"]}, "outcome": "One saddle was found on the path.", "values": [{"quantity": "barrier", "definition": "The energy of the saddle less that of the surface before the step. The path itself starts 0.15 eV above the latter, and no barrier between those two was calculated.", "eV": {"r²SCAN+rVV10": 0.37, "HSE06-D3(BJ)": 0.34, "rev-vdW-DF2": 0.33, "RPBE": 0.37}, "agreement": "The slab's 3 methods with dispersion span 0.04 eV, or 11% of r²SCAN+rVV10's value.", "zero_point_term_to_add_eV": {"r²SCAN+rVV10": -0.02}}, {"quantity": "reverse barrier", "definition": "The energy of the saddle less that of the path's end.", "eV": {"r²SCAN+rVV10": 1.12, "HSE06-D3(BJ)": 1.06, "rev-vdW-DF2": 0.97, "RPBE": 0.99}, "agreement": "The slab's 3 methods with dispersion span 0.15 eV, or 13% of r²SCAN+rVV10's value.", "zero_point_term_to_add_eV": {"r²SCAN+rVV10": -0.05}}, {"quantity": "reaction energy", "definition": "The energy of the path's end less that of the surface before the step. It's negative where the step releases energy. The product is the minimum in which this path ends, and may not be the lowest.", "eV": {"r²SCAN+rVV10": -0.75, "HSE06-D3(BJ)": -0.72, "rev-vdW-DF2": -0.64, "RPBE": -0.63}, "agreement": "The slab's 3 methods with dispersion agree on the sign, and span 0.11 eV, or 15% of r²SCAN+rVV10's value. RPBE, without dispersion, has the same sign as r²SCAN+rVV10.", "zero_point_term_to_add_eV": {"r²SCAN+rVV10": 0.02}}, {"quantity": "reaction energy to the lowest product found", "definition": "The same equation's energy, to the lowest product of a separate search over sites and conformers, which a learned potential proposed and DFT relaxed. No path to that product was calculated. This case's series take this value. Its route or site, before it relaxed: towards a Ge atom bonded to three Ge. In it Ge53 is bonded to C74, Ge45, Ge46 and Ge50; In73 is bonded to C82, Ge49, Ge50 and Ge42; C74 is bonded to H76, H77, H75 and Ge53.", "eV": {"r²SCAN+rVV10": -1.08, "HSE06-D3(BJ)": -1.11, "rev-vdW-DF2": -0.91, "RPBE": -0.83}, "agreement": "The slab's 3 methods with dispersion agree on the sign, and span 0.20 eV, or 19% of r²SCAN+rVV10's value. RPBE, without dispersion, has the same sign as r²SCAN+rVV10."}], "rate_constants": {"about": "log₁₀ of rates in s⁻¹ over one saddle at one site, by harmonic transition-state theory. Each takes its method's energies, and r²SCAN+rVV10's quantum vibrations of the atoms that the zero-point terms cover, with those under 50 cm⁻¹ raised to that. The spread is that of the methods with dispersion. It isn't the whole error, since tunnelling, other paths, anharmonic motion and the other atoms' entropy are left out. None is given where a barrier is too low for the theory, or from a molecule that the method binds by under 3kT. They haven't been checked against measurements, and aren't rates of growth or etching.", "tables": [{"of": "From the surface before the step over the saddle.", "rates": [{"celsius": 100, "log10_per_second": {"r²SCAN+rVV10": 7.9, "HSE06-D3(BJ)": 8.2, "rev-vdW-DF2": 8.3, "RPBE": 7.9}, "spread_in_decades": 0.4}, {"celsius": 200, "log10_per_second": {"r²SCAN+rVV10": 8.9, "HSE06-D3(BJ)": 9.1, "rev-vdW-DF2": 9.3, "RPBE": 8.9}, "spread_in_decades": 0.4}, {"celsius": 300, "log10_per_second": {"r²SCAN+rVV10": 9.6, "HSE06-D3(BJ)": 9.8, "rev-vdW-DF2": 9.9, "RPBE": 9.5}, "spread_in_decades": 0.3}, {"celsius": 400, "log10_per_second": {"r²SCAN+rVV10": 10.0, "HSE06-D3(BJ)": 10.2, "rev-vdW-DF2": 10.3, "RPBE": 10.0}, "spread_in_decades": 0.3}]}, {"of": "Backwards from the path's end over the saddle.", "rates": [{"celsius": 100, "log10_per_second": {"r²SCAN+rVV10": -1.8, "HSE06-D3(BJ)": -1.0, "rev-vdW-DF2": 0.2, "RPBE": -0.1}, "spread_in_decades": 2.0}, {"celsius": 200, "log10_per_second": {"r²SCAN+rVV10": 1.3, "HSE06-D3(BJ)": 1.9, "rev-vdW-DF2": 2.9, "RPBE": 2.6}, "spread_in_decades": 1.6}, {"celsius": 300, "log10_per_second": {"r²SCAN+rVV10": 3.3, "HSE06-D3(BJ)": 3.9, "rev-vdW-DF2": 4.7, "RPBE": 4.5}, "spread_in_decades": 1.4}, {"celsius": 400, "log10_per_second": {"r²SCAN+rVV10": 4.8, "HSE06-D3(BJ)": 5.2, "rev-vdW-DF2": 5.9, "RPBE": 5.7}, "spread_in_decades": 1.1}]}]}, "states": {"about": "All of these are r²SCAN+rVV10's, unless a key names another method. An atom's number is its place in the cell, and a bonded neighbour is any atom within about 1.3 times the sum of the covalent radii, which at a saddle can be a mere contact. Energies count from the surface before the step, with any arriving gas far away. An imaginary wavenumber is from DFT's curvature along a direction that the optimiser's model gave, so its size is a lower limit. Bader's charges are left out where their basins were doubtful, and on a slab with covalent bonds between like atoms, where their signs can mislead. Löwdin's are on another scale, and are too positive by the electrons that their orbitals miss, as their mean shows. A slab's gap and edges are those of the whole thin slab at its k-points, surface states and underside included, so they aren't the material's own. Those points omit Γ, so they can overstate even the slab's gap, and serve only to compare states. The dipole is the whole cell's, and is positive where its positive end is on top.", "in_order": [{"state": "the surface before the step", "is": "a minimum", "energy_eV": 0.0, "lengths_Å": {"C82–Ge54": 3.85, "In73–C82": 2.17, "In73–Ge53": 4.61, "Ge53–Ge50": 2.49}, "bonded_neighbours_Å": {"Ge50": "Ge53 2.49, Ge47 2.51, Ge42 2.51, In73 2.94", "Ge53": "Ge46 2.42, Ge45 2.43, Ge50 2.49", "Ge54": "Ge46 2.51, Ge43 2.52, Ge55 2.52", "In73": "C82 2.17, C74 2.17, Ge49 2.74, Ge50 2.94", "C82": "H83 1.09, H85 1.09, H84 1.09, In73 2.17"}, "loewdin_charges_e": {"Ge50": -0.13, "Ge53": 0.2, "Ge54": -0.09, "In73": 0.67, "C82": -0.76, "mean of all atoms": 0.03}, "gap_eV": {"r²SCAN+rVV10": 0.55, "HSE06-D3(BJ)": 0.9}, "band_edges_from_the_vacuum_eV": {"r²SCAN+rVV10": {"highest_filled": -4.74, "lowest_empty": -4.19}, "HSE06-D3(BJ)": {"highest_filled": -4.9, "lowest_empty": -4.0}}, "dipole_e_Å": 0.04}, {"state": "the path's start", "is": "a minimum", "energy_eV": 0.15, "lengths_Å": {"C82–Ge54": 4.37, "In73–C82": 2.18, "In73–Ge53": 4.5, "Ge53–Ge50": 2.48}}, {"state": "the saddle", "is": "a saddle", "energy_eV": 0.37, "lengths_Å": {"C82–Ge54": 2.61, "In73–C82": 2.32, "In73–Ge53": 5.67, "Ge53–Ge50": 2.49}, "angles_deg": {"In73–C82–Ge54": 156}, "imaginary_wavenumber_per_cm": 99, "bonded_neighbours_Å": {"Ge50": "Ge53 2.49, Ge42 2.52, Ge47 2.54", "Ge53": "Ge45 2.44, Ge46 2.44, Ge50 2.49", "Ge54": "Ge43 2.46, Ge46 2.46, Ge55 2.59", "In73": "C74 2.16, C82 2.32, Ge49 2.60", "C82": "H85 1.08, H84 1.09, H83 1.09, In73 2.32"}, "loewdin_charges_e": {"Ge50": -0.17, "Ge53": 0.2, "Ge54": 0.25, "In73": 0.76, "C82": -0.74, "mean of all atoms": 0.03}, "gap_eV": {"r²SCAN+rVV10": 0.62, "HSE06-D3(BJ)": 0.96}, "dipole_e_Å": 0.31, "other_bonds_since_the_reactants": "Ge50–In73 parted"}, {"state": "the path's end", "is": "a minimum", "energy_eV": -0.75, "lengths_Å": {"C82–Ge54": 1.98, "In73–C82": 4.36, "In73–Ge53": 4.33, "Ge53–Ge50": 2.49}, "bonded_neighbours_Å": {"Ge50": "Ge53 2.49, Ge42 2.49, Ge47 2.53, In73 2.73", "Ge53": "Ge46 2.41, Ge45 2.42, Ge50 2.49", "Ge54": "C82 1.98, Ge46 2.47, Ge43 2.48, Ge55 2.56", "In73": "C74 2.17, Ge49 2.67, Ge50 2.73, Ge42 3.28", "C82": "H84 1.09, H83 1.09, H85 1.09, Ge54 1.98"}, "loewdin_charges_e": {"Ge50": -0.14, "Ge53": 0.21, "Ge54": 0.3, "In73": 0.55, "C82": -0.67, "mean of all atoms": 0.03}, "gap_eV": {"r²SCAN+rVV10": 0.61, "HSE06-D3(BJ)": 0.95}, "dipole_e_Å": 0.27}]}, "structures": {"about": "Positions in Å of the reacting groups and the atoms that hold them, with the vacuum along +z. The slab is periodic in its plane, so two bonded atoms may be printed a cell apart. The minima and saddles are r²SCAN+rVV10's.", "the path's start": "Ge42 7.15 6.96 13.92; Ge43 15.51 9.96 14.03; Ge45 9.78 4.26 13.98; Ge46 12.67 7.14 14.04; Ge47 9.95 9.87 14.15; Ge49 6.14 5.29 15.44; Ge50 8.78 8.08 15.47; Ge53 10.50 6.41 14.85; Ge54 13.30 9.35 14.86; Ge55 11.64 11.00 15.65; In73 6.85 7.04 17.41; C74 8.06 6.19 19.00; C82 5.40 8.67 17.50; H83 5.03 8.76 18.52; H84 5.87 9.60 17.21; H85 4.57 8.46 16.83", "the saddle": "Ge42 7.20 7.05 14.01; Ge43 15.48 9.98 13.94; Ge45 9.79 4.29 14.01; Ge46 12.65 7.15 13.97; Ge47 10.02 9.84 14.17; Ge49 6.11 5.20 15.23; Ge50 8.82 8.13 15.60; Ge53 10.51 6.45 14.88; Ge54 13.47 9.18 15.09; Ge55 11.69 10.94 15.76; In73 5.42 6.47 17.39; C74 5.94 6.82 19.45; C82 3.66 7.85 16.76; H83 2.79 7.51 17.31; H84 4.03 8.84 17.02; H85 3.71 7.56 15.72", "the path's end": "Ge42 7.16 6.99 13.79; Ge43 15.43 9.92 14.06; Ge45 9.81 4.25 13.92; Ge46 12.72 7.23 14.03; Ge47 10.04 9.95 14.16; Ge49 6.20 5.27 15.27; Ge50 8.84 8.03 15.30; Ge53 10.61 6.35 14.81; Ge54 13.47 9.16 15.38; Ge55 11.70 10.98 15.74; In73 6.98 7.09 17.06; C74 6.20 8.25 18.72; C82 2.84 8.42 17.08; H83 2.00 8.02 17.66; H84 3.33 9.21 17.65; H85 3.55 7.61 16.89"}, "run_times": ["search for the lowest product with the learned potential PET-MAD and D3(BJ), 2 runs (85 atoms): 285 to 339 s each on 16 vCPUs (Intel Xeon).", "first guesses at the step's saddles with the learned potential PET-MAD and D3(BJ), 2 runs (85 atoms): 193 to 223 s each on 16 vCPUs (Intel Xeon).", "relaxations with a learned potential, and not DFT, 2 runs (85 atoms): 10 to 36 s each on one shared H100.", "checks of the proposed structures with the learned potential PET-MAD and D3(BJ), 3 runs (85 atoms): 27 to 70 s each on 8 vCPUs (AMD EPYC, Intel Xeon).", "r²SCAN+rVV10 relaxation in our DFT code, with the learned potential PET-MAD choosing the steps, 10 runs (72 to 85 atoms): 51 to 414 s each on 16 vCPUs (AMD EPYC, Intel Xeon).", "r²SCAN+rVV10 single point in our DFT code, with a search for lower electronic states, 13 runs (72 to 85 atoms): 140 to 406 s each on 16 vCPUs (AMD EPYC, AMD EPYC 9755, Intel Xeon, Intel Xeon 6975P-C).", "r²SCAN+rVV10 relaxation of a molecule in our DFT code, with the learned potential PET-MAD choosing the steps (13 atoms): 16 s on 8 vCPUs (AMD EPYC).", "r²SCAN+rVV10 single point of a molecule in our DFT code, with a search for lower electronic states (13 atoms): 22 s on 8 vCPUs (AMD EPYC).", "search for the step's paths with the learned potential PET-MAD and D3(BJ) (85 atoms): 1,705 s on 16 vCPUs (Intel Xeon).", "searches for saddles and their ends with a learned potential, and not DFT, 3 runs (85 atoms): 13 to 121 s each on one shared H100.", "turning groups about their bonds, with no energies: 4 s on 4 vCPUs (Intel Xeon).", "r²SCAN+rVV10 search for saddles and their ends in our DFT code, with the learned potential PET-MAD choosing the steps (85 atoms): 1,851 s on 16 vCPUs (AMD EPYC).", "rev-vdW-DF2 single point in our DFT code, with a search for lower electronic states, 2 runs (85 atoms): 190 to 233 s each on 16 vCPUs (AMD EPYC 9755, Intel Xeon).", "RPBE single point in our DFT code, with a search for lower electronic states, 2 runs (85 atoms): 126 to 158 s each on 16 vCPUs (AMD EPYC, Intel Xeon).", "HSE06-D3(BJ) single point in our DFT code, with a search for lower electronic states, 2 runs (85 atoms): 23 to 24 s each on one H100.", "rev-vdW-DF2 single points on 2 structures in our DFT code, with a search for lower electronic states (85 atoms): 409 s on 16 vCPUs (Intel Xeon).", "RPBE single points on 2 structures in our DFT code, with a search for lower electronic states (85 atoms): 326 s on 16 vCPUs (AMD EPYC).", "HSE06-D3(BJ) single points on 2 structures in our DFT code, with a search for lower electronic states (85 atoms): 69 s on one H100.", "r²SCAN+rVV10 force constants by finite differences in our DFT code, 3 runs (85 atoms): 2,383 to 3,822 s each on 16 vCPUs (AMD EPYC 9755, Intel Xeon)."]}